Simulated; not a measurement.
{"formula": "CrZn3", "space_group": "I4/mmm", "property": "plasma frequency and Fermi velocity", "method": {"name": "r²SCAN", "program": "The DFT code and BoltzTraP2 26.3.1", "known_error": "In our tests on 28 metals, its plasma frequencies missed the measured ones by 13% in the median and were mostly too high, most of all in the magnets Fe and FeSn, at 1.7 and 2.6 times the measured."}, "notes": ["BoltzTraP2 interpolated the bands from 598 irreducible k-points. The sums over the Fermi surface are at 300 K, without spin–orbit coupling. The plasma frequency is Drude's, unscreened. All electrons are taken to have one mean free path λ, which isn't calculated. Correlations that make electrons heavier are left out.", "These are the figures of the magnetic order that is given, and can change much with that order.", "The remaining notes are on the crystal's structure and ground state.", "r²SCAN puts the magnetic metals Cr, Fe and Co too low in energy beside many of their compounds, so one that has been made can seem unstable, most of all where that element is among its competing phases.", "r²SCAN can give a metal moments that are too large, or that the real one lacks, and can choose the wrong order."], "caution": "The crystal's structure or ground state is in some doubt; see the notes after the results.", "values": {"plasma_frequency_eV": 4.61, "rms_fermi_velocity_1e5_m_per_s": 5.95, "resistivity_times_mean_free_path_1e-16_ohm_m2": 14.5, "lowest_plasma_frequency_eV": 2.73, "highest_plasma_frequency_eV": 5.31, "resistivity_times_mean_free_path_along_best_axis_1e-16_ohm_m2": 11.3, "resistivity_times_mean_free_path_along_worst_axis_1e-16_ohm_m2": 34.5}, "structure": {"cell": {"a": 3.905, "c": 14.954}, "sites": [["Cr", "4e", 0, 0, 0.1225], ["Zn", "4c", 0, 0.5, 0], ["Zn", "4d", 0, 0.5, 0.25], ["Zn", "4e", 0, 0, 0.3707]], "relaxed_in": "r²SCAN", "starting_structure": "a calculated one from the Alexandria database"}, "ground_state": {"method": "r²SCAN", "program": "dft", "energy_above_hull_meV_per_atom": 80, "magnetic_order": "antiferromagnetic"}, "notes_on_the_results": {"notes": ["The plasma frequency is 5.31 eV in the ab plane and 2.73 along c, with a root mean square of 4.61. On their own k-mesh, these sums have 0.33 states per eV and atom at the Fermi level.", "The resistivity times λ is 11.3 × 10⁻¹⁶ Ω m² in the ab plane and 34.5 along c, with a harmonic mean of 14.5.", "The remaining notes are on the crystal's structure and ground state.", "Another structure of this formula, one built by analogy with a form of MnZn₃, in space group P6_3/mmc, lies 15 meV per atom below the crystal."]}, "run_times": {"this_property": ["r²SCAN single point with band energies, 7 runs (16 atoms, 392 k-points, spin-polarised): from 20 s (bands at 45 k-points) to 2.0 min (bands at 320 k-points) on 16 vCPUs, summing to 6.7 min.", "BoltzTraP2, band interpolation and Boltzmann transport, 4 runs (16 atoms, 22 bands): from 8 s (98 irreducible k-points) to 14 s (598 irreducible k-points) on 4 vCPUs (AMD EPYC), summing to 42 s.", "Together these used 1.8 vCPU-hours."]}}